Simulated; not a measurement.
{"formula": "Rb2Th2S5", "space_group": "Cmce", "property": "band gap", "method": {"name": "HSE06, without phonons or spin–orbit coupling, but for the values that name the coupling", "program": "dft", "known_error": "In our tests on 150 semiconductors to which it gave 1 to 4 eV, HSE06 missed the measured gap by 0.3 eV on average, and was up to about 1 eV too narrow in ionic ones."}, "notes": ["The change that spin–orbit coupling makes to the gap is from HSE06 made self-consistent with it.", "In our tests on 16 gaps under 4 eV, HSE06 with the coupling was 0.2 eV narrower than measured on average, and it can be 1 eV narrower in an ionic crystal.", "Coordinates of k are in the reciprocal axes of the conventional cell."], "structure": {"cell": {"a": 15.896, "b": 7.874, "c": 7.88}, "sites": [["Rb", "8d", 0.2074, 0, 0], ["Th", "8f", 0, 0.1648, 0.3352], ["S", "4a", 0, 0, 0], ["S", "16g", 0.1103, 0.1444, 0.6442]], "relaxed_in": "r²SCAN+rVV10", "starting_structure": "a calculated one from the Alexandria database"}, "values": {"band_gap_eV": 1.99, "gap_type": "direct", "valence_top_at": "zone-boundary point k = (1, 0, 0)", "conduction_bottom_at": "zone-boundary point k = (1, 0, 0)", "least_direct_gap_eV": 1.99, "band_gap_with_spin_orbit_eV": 1.85, "gap_type_with_spin_orbit": "indirect, but nearly direct", "least_direct_gap_with_spin_orbit_eV": 1.86}, "ground_state": {"method": "r²SCAN+rVV10", "program": "dft", "energy_above_hull_meV_per_atom": 4, "band_gap_eV": 1.54, "band_gap_with_spin_orbit_eV": 1.42, "magnetic_order": "none"}, "notes_on_the_results": {"notes": ["The valence bands are as high at Γ, to within 0.01 eV."]}, "run_times": {"this_property": ["HSE06 single point with band energies, 2 runs (18 atoms, 3×3×3 k-mesh): 23 s (bands at 5 k-points) and 32 s (bands at 1 k-point) on 16 vCPUs.", "HSE06+SOC single point with band energies (18 atoms, 3×3×3 k-mesh, bands at 1 k-point): 2.6 min on 32 vCPUs (Intel Xeon).", "Together these used 98 vCPU-minutes."]}}